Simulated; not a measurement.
{"formula": "BaBi4Ti4O15", "space_group": "I4/mmm", "property": "phonon spectrum", "method": {"name": "harmonic phonons by finite displacements in r²SCAN", "program": "Our DFT code for the forces and phonopy 4.13 for the interpolation, with our own scripts for the force constants and sums", "known_error": "In our tests of r²SCAN, 11 of 136 crystals with a measured structure had an imaginary mode, and in 7 crystals whose lowest mode was at 20i to 73i cm⁻¹, VASP's lay within 9 cm⁻¹ of it."}, "notes": ["The force constants are from frozen waves at 4 distinct wavevectors, on a superlattice that is at least 7 Å across.", "The LO–TO splitting is from Born charges and ε∞ found by perturbation theory in our DFT code with r²SCAN.", "The optical frequencies at Γ are without the shift of the longitudinal modes.", "The zone's boundary is listed only where a wave doubles the cell.", "The dispersion's lines are in the reciprocal axes of the conventional cell, and run from Γ up to the wave that doubles the primitive cell. A point with * is interpolated, which is least sure for the lowest branches, and can make a real mode imaginary. At ζ = 0 the longitudinal modes have their shift for that direction. On a superlattice under 10 Å across, a low mode with * can be off by half or more, as one was in our test of HfVGe.", "A negative frequency is an imaginary one.", "Wavevectors q are in the reciprocal axes of the conventional cell.", "The vibrations are calculated without spin–orbit coupling, which can shift them with such heavy atoms.", "The remaining notes are on the crystal's structure and ground state.", "With spin–orbit coupling a gap in r²SCAN is usually too narrow, so it needn't be nearer the real one than the gap without."], "caution": "Some of these results are doubtful; see the notes after them.", "structure": {"cell": {"a": 3.866, "c": 40.35}, "sites": [["Ba", "2a", 0, 0, 0], ["Bi", "4e", 0, 0, 0.1038], ["Bi", "4e", 0, 0, 0.2192], ["Ti", "4e", 0, 0, 0.3477], ["Ti", "4e", 0, 0, 0.449], ["O", "2b", 0, 0, 0.5], ["O", "4d", 0, 0.5, 0.25], ["O", "4e", 0, 0, 0.3038], ["O", "4e", 0, 0, 0.4017], ["O", "8g", 0, 0.5, 0.0515], ["O", "8g", 0, 0.5, 0.1429]], "relaxed_in": "r²SCAN", "starting_structure": "a calculated one from the Alexandria database"}, "values": {"has_imaginary_modes": true, "most_imaginary_frequency_cm-1": -157, "most_imaginary_at": "q = (1/2, 1/2, 0)", "highest_frequency_cm-1": 845, "optical_frequencies_at_gamma_cm-1": [-149, -149, -141, -141, -48, -48, -15, -15, 44, 66, 66, 76, 77, 77, 117, 130, 130, 142, 142, 156, 158, 159, 159, 159, 159, 169, 169, 189, 189, 198, 204, 212, 212, 216, 216, 227, 234, 239, 239, 248, 248, 257, 292, 292, 292, 326, 326, 340, 340, 423, 463, 468, 472, 472, 484, 492, 535, 535, 542, 542, 563, 563, 564, 564, 567, 655, 696, 804, 836], "highest_longitudinal_frequency_at_gamma_cm-1": 837, "frequencies_at_zone_boundary_cm-1": {"q = (1/2, 1/2, 0)": [-157, -156, -146, -146, -138, -138, -108, -91, -75, -75, -61, -57, 9, 17, 23, 46, 97, 105, 105, 107, 123, 135, 135, 139, 163, 169, 187, 190, 238, 260, 267, 267, 270, 270, 323, 323, 326, 346, 347, 349, 350, 366, 382, 383, 401, 401, 402, 403, 409, 409, 412, 419, 446, 446, 452, 462, 465, 465, 505, 506, 513, 514, 522, 523, 534, 540, 688, 688, 808, 808, 842, 845], "q = (0, 0, 1)": [-149, -149, -141, -141, -46, -46, -29, -29, 36, 40, 40, 42, 43, 43, 87, 87, 87, 120, 131, 131, 143, 143, 151, 151, 157, 166, 166, 170, 170, 178, 188, 188, 195, 214, 214, 214, 214, 214, 227, 234, 244, 244, 244, 244, 257, 292, 293, 326, 326, 340, 340, 423, 451, 468, 472, 472, 475, 484, 535, 535, 542, 542, 548, 563, 563, 564, 564, 603, 692, 696, 836, 837], "q = (1/2, 0, 1/2)": [-146, -143, -69, -55, -55, -55, -55, 46, 46, 59, 65, 77, 112, 119, 123, 128, 136, 139, 139, 140, 144, 151, 157, 166, 187, 197, 206, 208, 215, 222, 223, 227, 238, 242, 272, 272, 282, 293, 295, 306, 317, 322, 327, 343, 357, 368, 386, 403, 408, 417, 417, 421, 427, 429, 440, 473, 479, 488, 500, 511, 513, 534, 536, 539, 546, 546, 658, 658, 769, 770, 790, 794]}, "dispersion_cm-1": {"(ζ, 0, 0)": {"ζ = 0": [-149, -141, -141, -72, -48, -15, -15, 0, 0, 0, 22, 44, 66, 66, 76, 77, 105, 117, 130, 137, 142, 142, 156, 158, 159, 159, 159, 168, 169, 189, 189, 197, 198, 204, 212, 216, 216, 227, 234, 236, 239, 248, 248, 257, 292, 292, 293, 315, 326, 337, 340, 423, 457, 463, 468, 472, 472, 484, 492, 535, 535, 542, 546, 563, 563, 564, 567, 655, 696, 709, 804, 836], "ζ = 1/2*": [-146, -143, -69, -55, -55, -55, -55, 46, 46, 59, 65, 77, 112, 119, 123, 128, 136, 139, 140, 141, 143, 152, 157, 167, 187, 197, 206, 208, 215, 222, 223, 227, 238, 242, 272, 272, 282, 293, 295, 306, 317, 322, 327, 343, 357, 368, 386, 403, 408, 417, 417, 421, 427, 428, 440, 473, 479, 489, 500, 511, 513, 534, 536, 539, 546, 546, 658, 658, 769, 770, 790, 794], "ζ = 1": [-149, -149, -141, -141, -46, -46, -29, -29, 36, 40, 40, 42, 43, 43, 87, 87, 87, 120, 131, 131, 143, 143, 151, 151, 157, 166, 166, 170, 170, 178, 188, 188, 195, 214, 214, 214, 214, 214, 227, 234, 244, 244, 244, 244, 257, 292, 293, 326, 326, 340, 340, 423, 451, 468, 472, 472, 475, 484, 535, 535, 542, 542, 548, 563, 563, 564, 564, 603, 692, 696, 836, 837]}, "(ζ, ζ, 0)": {"ζ = 0": [-149, -141, -141, -72, -48, -15, -15, 0, 0, 0, 22, 44, 66, 66, 76, 77, 105, 117, 130, 137, 142, 142, 156, 158, 159, 159, 159, 168, 169, 189, 189, 197, 198, 204, 212, 216, 216, 227, 234, 236, 239, 248, 248, 257, 292, 292, 293, 315, 326, 337, 340, 423, 457, 463, 468, 472, 472, 484, 492, 535, 535, 542, 546, 563, 563, 564, 567, 655, 696, 709, 804, 836], "ζ = 1/4*": [-111, -111, -95, -49, -48, -45, -17, 26, 48, 61, 65, 77, 81, 91, 93, 111, 114, 120, 127, 132, 146, 150, 160, 165, 168, 175, 176, 180, 212, 220, 253, 259, 267, 274, 292, 295, 296, 300, 308, 317, 318, 320, 320, 330, 347, 353, 357, 359, 391, 397, 398, 402, 410, 434, 441, 455, 471, 477, 489, 505, 529, 532, 533, 535, 542, 545, 660, 684, 768, 781, 783, 789], "ζ = 1/2": [-157, -156, -146, -146, -138, -138, -108, -91, -75, -75, -61, -57, 9, 17, 23, 46, 97, 105, 105, 107, 123, 135, 135, 139, 163, 169, 187, 190, 238, 260, 267, 267, 270, 270, 323, 323, 326, 346, 347, 349, 350, 366, 382, 383, 401, 401, 402, 403, 409, 409, 412, 419, 446, 446, 452, 462, 465, 465, 505, 506, 513, 514, 522, 523, 534, 540, 688, 688, 808, 808, 842, 845]}, "(0, 0, ζ)": {"ζ = 0": [-149, -149, -141, -141, -48, -48, -15, -15, 0, 0, 0, 66, 66, 68, 76, 77, 77, 121, 130, 130, 142, 142, 158, 159, 159, 159, 159, 169, 169, 175, 189, 189, 197, 212, 212, 213, 216, 216, 227, 234, 239, 239, 248, 248, 257, 292, 293, 326, 326, 340, 340, 423, 451, 468, 472, 472, 475, 484, 535, 535, 542, 542, 548, 563, 563, 564, 564, 603, 692, 696, 836, 837], "ζ = 1/2*": [-149, -149, -141, -141, -47, -47, -25, -25, 20, 25, 25, 56, 56, 56, 83, 83, 83, 120, 131, 131, 142, 142, 154, 154, 158, 164, 164, 169, 169, 176, 188, 188, 196, 212, 212, 213, 216, 216, 227, 234, 240, 240, 247, 247, 257, 292, 293, 326, 326, 340, 340, 423, 451, 468, 472, 472, 475, 484, 535, 535, 542, 542, 549, 563, 563, 564, 564, 603, 692, 696, 836, 837], "ζ = 1": [-149, -149, -141, -141, -46, -46, -29, -29, 36, 40, 40, 42, 43, 43, 87, 87, 87, 120, 131, 131, 143, 143, 151, 151, 157, 166, 166, 170, 170, 178, 188, 188, 195, 214, 214, 214, 214, 214, 227, 234, 244, 244, 244, 244, 257, 292, 293, 326, 326, 340, 340, 423, 451, 468, 472, 472, 475, 484, 535, 535, 542, 542, 548, 563, 563, 564, 564, 603, 692, 696, 836, 837]}}, "density_of_states": {"bin_width_cm-1": 50, "percent_of_modes": [3, 5, 9, 10, 7, 7, 8, 8, 6, 6, 9, 1, 0, 2, 0, 4, 1], "percent_imaginary": 11.2}, "mean_frequency_cm-1": null, "zero_point_energy_meV_per_atom": null, "vibrational_entropy_J_per_K_mol_atoms": null, "isochoric_heat_capacity_J_per_K_mol_atoms": null}, "ground_state": {"method": "r²SCAN", "program": "our DFT code", "energy_above_hull_meV_per_atom": 54, "magnetic_order": "none"}, "notes_on_the_results": {"notes": ["There are imaginary modes at 4 of the 4 wavevectors that were calculated. The lowest calculated mode is 157i cm⁻¹ at q = (1/2, 1/2, 0). It has 87% of its kinetic energy on O and 12% on Bi. O moves furthest. So the crystal would distort at 0 K, unless zero-point motion prevents it. Heat can make such a structure stable, which harmonic phonons can't show.", "The sums over the modes don't count as values, since they need every mode to be real. With every imaginary mode, which is 11.2% of all, taken as a real one of the same size, the sums over the zone give a mean frequency of 304 cm⁻¹, a zero-point energy of 56.5 meV per atom, and at 298 K an entropy of 25.7 and a heat capacity of 20.2 J/(K·mol of atoms).", "The remaining notes are on the crystal's structure and ground state.", "Without spin–orbit coupling, a wide gap in r²SCAN of an oxide of Bi is typically within about 10% of the measured edge of absorption."]}, "run_times": {"this_property": ["Our DFT code, r²SCAN single point (24 atoms, 200 k-points): 22 s on 4 vCPUs (AMD EPYC).", "Our DFT code, r²SCAN single point, 69 runs: from 45 s (24 atoms, 200 k-points) to 4.4 min (48 atoms, 100 k-points) on 16 vCPUs, summing to 2.5 h.", "Our DFT code, r²SCAN DFPT permittivity and Born charges with their ground state (24 atoms, 49 k-points, further k-points of its own for the field's response): 23 s on 16 vCPUs (Intel Xeon).", "phonopy, phonon spectrum and thermal properties from given force constants (24 atoms): 7 s on 4 vCPUs (AMD EPYC).", "phonopy, phonon density of states from given force constants (24 atoms): 3 s on 4 vCPUs (AMD EPYC).", "phonopy, phonon dispersion from given force constants (24 atoms): 1 s on 4 vCPUs (AMD EPYC).", "Together these used 40 vCPU-hours."]}}